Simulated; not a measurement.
{"formula": "LiYF4", "space_group": "I4_1/a", "property": "the elastic constants, and the bulk, shear and Young's moduli", "method": {"name": "small strains, starting from the crystal as relaxed in RPBE", "program": "our DFT code", "run_in": "RPBE", "as_run": ["Our DFT code strained the relaxed crystal, in RPBE."], "in_general": "The cell is strained slightly along each independent direction, its atoms are relaxed, and the elastic constants are read from the stresses, in the ground state's own method and magnetic order. The moduli are Hill's means for a dense polycrystal at 0 K. They say how a perfect crystal gives at first, and nothing of when it yields or breaks. Our DFT code, VASP or ABINIT gives the forces and stresses, and our own scripts fit the constants to them. Outside our DFT code they also relax the atoms, and they correct VASP's stress for its cutoff."}, "notes": ["Our DFT code strained the relaxed crystal, in RPBE."], "values": {"bulk_modulus_in_GPa": 69, "shear_modulus_in_GPa": 31, "Young's_modulus_in_GPa": 80}, "structure": {"origin_choice": 2, "cell": {"a": 5.316, "c": 10.978}, "sites": [["Li", "4a", 0, 0.25, 0.125], ["Y", "4b", 0, 0.25, 0.625], ["F", "16f", 0.1681, 0.0344, 0.7949]], "relaxed_in": "RPBE", "starting_structure": "a measured one from the Crystallography Open Database"}, "notes_on_the_results": {"notes": ["Elastic constants in GPa (atoms relaxed under strains of about 1%, x along a and y in the plane of a and b): C₁₁ = 109, C₁₂ = 42.3, C₁₃ = 47.9, C₃₃ = 130, C₄₄ = 32.9, C₆₆ = 23.7, C₁₆ = 8.7.", "A polycrystal, by Hill's mean: bulk modulus 69.0 GPa, shear modulus 30.8 GPa, Young's modulus 80.4 GPa, Poisson's ratio 0.31."]}, "run_times": {"this_calculation": ["Our DFT code, RPBE relaxation in a fixed cell for the elastic constants, 3 runs (12 atoms, 128 k-points): from 4 s (1 step) to 18 s (5 steps) on 4 vCPUs (AMD EPYC), summing to 40 s.", "Our DFT code, RPBE relaxation in a fixed cell for the elastic constants, 2 runs (12 atoms, 128 k-points): 7 s (5 steps) and 8 s (6 steps) on 16 vCPUs (AMD EPYC).", "Together these used 6.7 vCPU-minutes."]}}